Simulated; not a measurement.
{"material": "amorphous SiO₂/largely crystalline HfO₂ with an oxide layer of 75% In and 25% Ho", "family": "dipole layers between amorphous silica and largely crystalline hafnia", "design": {"dopant": "Ho", "codopant": "In", "share": 75}, "added_cations_1e14_per_cm2": {"Ho": 1.81, "In": 5.44}, "method": "Learned potentials made this structure. NEP89 quenched the two films, and PET-MAD relaxed them, and then, with every mass set to 25 u, melted the middle of the stack at 5000 K, held it at 3200 K for 4.5 ps, cooled it to 1400 K in 9 ps and then to 100 K, and relaxed it. r²SCAN in our DFT code at 500 eV (PAW, Γ point, dipole correction) then relaxed it for up to 12 steps, towards 0.12 eV/Å. Atoms tagged 0 stayed where the potentials put them, and those tagged 2 moved as one body. The undoped stacks' and crystalline oxides' values were calculated beforehand in our DFT code, with the same PAW files. A threshold shift is the vacuum step of a blank, which is the same stack with a layer of HfO₂, less this stack's. The learned potential is poor for open 4f shells, so it melted Y in place of Ho, and only the DFT relaxation tells the two apart. There Ho is trivalent, with its 4f electrons held in the core, so their levels are left out of the gap.", "check_against_measurements": "This method missed its check: for six elements, differences between mean shifts were 0.32 V off, where 0.25 was allowed and predicting no change gives 0.44. That supports a large change's direction, and not its size. The other quantities are unchecked. No measured shift was compared for Ho. No measured shift was compared for In.", "limits": "There is no silicon channel, gate metal or fixed charge, and the layer was put at the interface by hand. The potentials have no explicit long-range electrostatics. PET-MAD's energies favour large dipoles more than r²SCAN's do, so it probably exaggerates differences between layers. The slab's free faces can set its gap. The melt's height is fixed by an assumed volume for each oxide, which the added thickness mostly repeats.", "note": "This is one small glass. Its step scatters from glass to glass by 0.6 to 1.2 V, depending on the layer, so only the mean of many is a prediction. A state's shares are as our DFT code divides it among the atoms, and another division would give other shares.", "caution": "Some of these results are doubtful; see the notes after them.", "zero_of_the_shifts": "The blank only adds HfO₂ to HfO₂, which should shift nothing, yet its vacuum step lies 0.26 ± 0.05 V from that of the stack with no layer, for an unknown cause. So the zero of these shifts is unsure by about that much, and those from the blank were mostly more negative than the measured ones. This layer's mean shift is negative from the blank and positive from the stack with no layer, so the calculation doesn't show which way it moves a threshold.", "threshold_shift_of_all_cells_V": {"mean": -0.193, "standard_error": 0.067, "cells": 126, "mean_from_the_stack_with_no_layer": 0.059}, "r2SCAN": {"vacuum_step_hafnia_less_silica_eV": -1.155, "slab_gap_eV": 3.177, "highest_filled_state_shares": {"Si": 0.0, "O": 0.95, "Hf": 0.05, "In": 0.0, "Ho": 0.0}, "lowest_empty_state_shares": {"Si": 0.03, "O": 0.55, "Hf": 0.07, "In": 0.34, "Ho": 0.02}, "threshold_shift_V": -0.237, "largest_force_left_eV_per_angstrom": 0.064, "dopants": {"Ho": {"effective_coordination_number": 5.16, "oxygen_bond_angstrom": 2.248, "share_of_its_oxygens_on_Si": 0.36, "share_of_its_oxygens_on_Hf": 0.73}, "In": {"effective_coordination_number": 4.99, "oxygen_bond_angstrom": 2.166, "share_of_its_oxygens_on_Si": 0.26, "share_of_its_oxygens_on_Hf": 0.74}}, "Si_O_Si_bridges": 45, "oxygens_on_one_Si": 7, "O_O_bonds": 0}, "structure_from_the_learned_potentials": {"cell_angstrom": [10.5, 10.5, 29.0], "elements": "Si O O O O O O O O O Si Si O Si O O O O O Si O O Si Si Si O O Si O O O O O Si Si Si Si O O O Si O Si O O Si O Si O O O O O O O Si Si O O Si O Si Si O O Si O O O O O Si Hf Hf O Hf Hf O O O Hf O Hf O O O O O O O O O O O Hf Hf O O O O O O O O O O O Hf O O O Hf O Hf Hf O Hf O O Hf O Hf Hf O O Hf O O Hf O O Hf Hf O Hf O O O Hf O Hf O O Hf In In O O In O In In O O O O O O O Ho Ho In O O", "tags": "01001000000011111010000110011010001111010101011010101011001001100001111011121212221222222221112211222112122112121211121212221112211121211112122111111111111111111111", "positions_angstrom": [[1.001, 0.464, 6.293], [0.715, 9.692, 10.319], [0.733, 9.462, 5.666], [10.414, 1.648, 5.951], [1.19, 9.86, 13.053], [9.079, 9.995, 8.63], [3.467, 5.588, 7.505], [7.79, 6.24, 5.305], [2.524, 7.428, 5.68], [0.857, 7.606, 7.618], [3.625, 1.691, 6.756], [9.263, 5.832, 5.887], [2.098, 4.804, 12.591], [2.624, 9.181, 13.613], [4.877, 2.215, 9.755], [0.156, 3.156, 11.687], [5.8, 6.207, 11.987], [1.061, 4.887, 7.854], [1.538, 2.477, 13.768], [0.24, 6.236, 8.247], [2.949, 3.075, 7.243], [9.174, 3.035, 7.984], [0.988, 7.881, 6.015], [6.53, 4.799, 11.483], [3.952, 3.212, 10.586], [4.939, 6.402, 5.356], [7.831, 2.153, 5.927], [1.657, 3.25, 12.384], [10.372, 6.562, 9.819], [4.55, 7.909, 7.437], [4.721, 10.284, 10.525], [6.599, 3.22, 7.984], [0.977, 0.293, 7.898], [2.572, 4.368, 8.117], [9.748, 2.02, 10.983], [0.033, 0.067, 9.129], [9.584, 6.915, 11.235], [7.414, 9.038, 10.454], [10.41, 6.859, 5.295], [5.875, 8.624, 12.284], [3.802, 6.824, 6.472], [8.326, 2.438, 10.308], [9.294, 2.764, 6.361], [7.229, 4.557, 9.997], [5.089, 1.95, 6.089], [6.57, 7.672, 11.096], [3.073, 4.198, 9.641], [7.906, 3.385, 8.962], [2.852, 2.498, 11.53], [3.947, 0.714, 7.99], [6.118, 0.73, 12.778], [9.305, 6.053, 7.512], [0.092, 1.562, 9.711], [6.349, 5.993, 7.467], [10.091, 5.943, 12.375], [5.168, 10.072, 12.081], [7.565, 9.588, 8.96], [6.233, 4.165, 5.53], [9.788, 8.405, 11.915], [6.339, 5.727, 5.86], [6.504, 0.295, 8.735], [5.009, 0.697, 9.222], [0.101, 9.779, 11.824], [2.498, 0.951, 5.845], [7.126, 8.416, 7.942], [6.422, 2.822, 6.397], [9.533, 4.225, 5.635], [7.966, 6.746, 11.172], [5.67, 7.269, 9.762], [5.084, 3.884, 11.565], [3.761, 10.022, 12.864], [5.906, 7.376, 8.172], [1.812, 8.592, 19.494], [8.234, 0.148, 18.898], [7.894, 8.41, 15.49], [8.799, 6.972, 23.276], [6.961, 5.269, 18.064], [1.795, 8.226, 21.692], [9.664, 1.485, 19.074], [1.798, 0.252, 21.887], [3.548, 9.638, 22.176], [5.298, 8.226, 21.694], [6.624, 2.22, 17.042], [0.051, 5.822, 23.7], [3.548, 3.016, 23.647], [8.798, 5.5, 21.89], [0.048, 8.262, 23.649], [5.296, 2.976, 21.691], [7.044, 3.014, 23.646], [7.047, 8.265, 23.652], [3.549, 0.575, 23.7], [2.415, 5.345, 15.084], [4.906, 1.344, 18.037], [9.0, 8.771, 18.094], [3.548, 4.387, 22.176], [0.048, 9.637, 22.178], [8.614, 6.04, 18.833], [7.511, 2.522, 15.064], [0.049, 3.014, 23.645], [7.047, 0.575, 23.705], [1.798, 2.977, 21.691], [9.791, 10.367, 15.406], [6.983, 4.284, 19.991], [3.549, 5.825, 23.703], [2.738, 1.818, 16.372], [8.797, 8.227, 21.694], [5.3, 0.251, 21.886], [9.734, 8.607, 16.21], [6.992, 9.336, 19.983], [5.297, 5.501, 21.887], [5.374, 3.897, 17.575], [7.048, 9.637, 22.18], [2.362, 5.124, 17.602], [1.8, 6.972, 23.274], [5.023, 8.326, 19.507], [7.547, 0.402, 17.04], [5.984, 7.835, 16.291], [8.797, 0.25, 21.891], [3.276, 7.071, 19.48], [5.299, 1.722, 23.274], [7.065, 5.866, 16.088], [8.798, 1.723, 23.276], [5.298, 6.972, 23.276], [7.046, 5.826, 23.7], [3.509, 9.609, 20.038], [1.962, 5.266, 19.494], [6.02, 7.039, 18.275], [0.049, 0.575, 23.701], [1.799, 1.724, 23.274], [0.144, 4.243, 19.979], [0.001, 9.391, 20.084], [8.896, 3.233, 19.493], [7.047, 4.388, 22.176], [7.122, 1.824, 19.254], [0.049, 4.388, 22.175], [0.616, 6.883, 19.629], [4.722, 9.059, 17.634], [3.546, 4.177, 20.053], [9.277, 7.616, 19.724], [1.801, 5.502, 21.884], [0.72, 5.762, 13.969], [3.544, 8.266, 23.646], [8.797, 2.976, 21.692], [4.201, 0.239, 16.475], [5.156, 2.847, 19.579], [3.474, 3.82, 16.226], [4.708, 4.123, 14.479], [1.465, 8.536, 17.501], [3.98, 5.893, 13.593], [5.368, 1.536, 15.499], [2.41, 7.016, 16.406], [8.057, 4.537, 14.8], [10.038, 4.559, 14.856], [8.132, 3.599, 17.58], [4.397, 6.956, 15.553], [2.627, 7.582, 13.41], [9.672, 0.653, 11.957], [0.434, 7.322, 15.281], [5.538, 9.544, 15.314], [7.386, 0.039, 14.797], [1.157, 1.0, 15.107], [5.812, 2.642, 13.6], [7.269, 4.127, 12.797], [2.638, 9.788, 15.159]]}, "structure_after_r2SCAN": {"cell_angstrom": [10.5, 10.5, 29.0], "elements": "Si O O O O O O O O O Si Si O Si O O O O O Si O O Si Si Si O O Si O O O O O Si Si Si Si O O O Si O Si O O Si O Si O O O O O O O Si Si O O Si O Si Si O O Si O O O O O Si Hf Hf O Hf Hf O O O Hf O Hf O O O O O O O O O O O Hf Hf O O O O O O O O O O O Hf O O O Hf O Hf Hf O Hf O O Hf O Hf Hf O O Hf O O Hf O O Hf Hf O Hf O O O Hf O Hf O O Hf In In O O In O In In O O O O O O O Ho Ho In O O", "tags": "01001000000011111010000110011010001111010101011010101011001001100001111011121212221222222221112211222112122112121211121212221112211121211112122111111111111111111111", "positions_angstrom": [[1.001, 0.464, 6.293], [0.688, 9.613, 10.273], [0.733, 9.462, 5.666], [10.414, 1.648, 5.951], [1.197, 9.796, 12.946], [9.079, 9.995, 8.63], [3.467, 5.588, 7.505], [7.79, 6.24, 5.305], [2.524, 7.428, 5.68], [0.857, 7.606, 7.618], [3.625, 1.691, 6.756], [9.263, 5.832, 5.887], [2.077, 4.653, 12.415], [2.622, 9.05, 13.455], [4.924, 2.167, 9.756], [0.128, 3.006, 11.752], [5.831, 6.138, 11.96], [1.061, 4.887, 7.854], [1.705, 2.354, 13.716], [0.24, 6.236, 8.247], [2.949, 3.075, 7.243], [9.174, 3.035, 7.984], [0.988, 7.881, 6.015], [6.513, 4.721, 11.452], [3.943, 3.152, 10.53], [4.939, 6.402, 5.356], [7.831, 2.153, 5.927], [1.689, 3.08, 12.3], [10.393, 6.53, 9.817], [4.55, 7.909, 7.437], [4.673, 10.175, 10.436], [6.599, 3.22, 7.984], [0.977, 0.293, 7.898], [2.572, 4.368, 8.117], [9.701, 1.933, 10.983], [0.033, 0.04, 9.117], [9.564, 6.838, 11.211], [7.398, 9.027, 10.45], [10.41, 6.859, 5.295], [5.844, 8.542, 12.241], [3.802, 6.824, 6.472], [8.306, 2.395, 10.288], [9.294, 2.764, 6.361], [7.242, 4.543, 9.98], [5.089, 1.95, 6.089], [6.567, 7.622, 11.064], [3.078, 4.176, 9.625], [7.906, 3.385, 8.962], [2.836, 2.343, 11.384], [3.947, 0.714, 7.99], [6.131, 0.619, 12.611], [9.305, 6.053, 7.512], [0.094, 1.518, 9.73], [6.349, 5.993, 7.467], [9.98, 5.783, 12.311], [5.137, 9.978, 11.984], [7.565, 9.588, 8.96], [6.233, 4.165, 5.53], [9.797, 8.3, 11.929], [6.339, 5.727, 5.86], [6.504, 0.295, 8.735], [5.006, 0.658, 9.205], [0.067, 9.685, 11.769], [2.498, 0.951, 5.845], [7.126, 8.416, 7.942], [6.422, 2.822, 6.397], [9.533, 4.225, 5.635], [7.961, 6.729, 11.085], [5.645, 7.244, 9.749], [5.034, 3.867, 11.505], [3.744, 9.982, 12.784], [5.906, 7.376, 8.172], [1.667, 8.328, 19.214], [8.219, -0.141, 18.64], [7.859, 8.173, 15.16], [8.669, 6.653, 22.975], [6.816, 5.0, 17.81], [1.665, 7.907, 21.39], [9.622, 1.248, 18.722], [1.669, -0.068, 21.585], [3.418, 9.319, 21.874], [5.168, 7.907, 21.392], [6.578, 1.93, 16.812], [-0.079, 5.503, 23.398], [3.418, 2.696, 23.345], [8.668, 5.18, 21.589], [-0.082, 7.943, 23.347], [5.166, 2.656, 21.389], [6.914, 2.695, 23.344], [6.918, 7.945, 23.35], [3.419, 0.256, 23.399], [2.409, 5.187, 14.868], [4.872, 1.031, 17.831], [8.87, 8.445, 17.772], [3.418, 4.068, 21.874], [-0.082, 9.318, 21.877], [8.492, 5.678, 18.626], [7.492, 2.23, 14.854], [-0.081, 2.694, 23.343], [6.917, 0.256, 23.403], [1.669, 2.658, 21.389], [9.749, 10.14, 15.145], [6.831, 3.967, 19.703], [3.419, 5.505, 23.401], [2.656, 1.55, 16.23], [8.667, 7.907, 21.392], [5.17, -0.068, 21.585], [9.672, 8.364, 15.918], [6.91, 9.042, 19.69], [5.167, 5.182, 21.586], [5.285, 3.604, 17.313], [6.918, 9.318, 21.879], [2.262, 4.836, 17.331], [1.67, 6.652, 22.972], [4.902, 8.06, 19.215], [7.516, 0.122, 16.779], [5.968, 7.63, 16.04], [8.667, -0.069, 21.59], [3.142, 6.808, 19.147], [5.169, 1.403, 22.972], [7.018, 5.643, 15.864], [8.668, 1.403, 22.974], [5.168, 6.653, 22.975], [6.916, 5.506, 23.399], [3.378, 9.325, 19.747], [1.833, 4.992, 19.205], [5.947, 6.786, 18.029], [-0.081, 0.255, 23.399], [1.669, 1.404, 22.972], [0.037, 3.962, 19.691], [-0.172, 9.124, 19.766], [8.802, 2.96, 19.191], [6.917, 4.069, 21.874], [7.093, 1.526, 18.981], [-0.081, 4.068, 21.873], [0.477, 6.614, 19.309], [4.636, 8.79, 17.36], [3.419, 3.9, 19.766], [9.124, 7.309, 19.418], [1.671, 5.182, 21.582], [0.654, 5.452, 13.844], [3.414, 7.946, 23.344], [8.667, 2.657, 21.39], [4.144, 0.002, 16.246], [5.033, 2.559, 19.293], [3.372, 3.538, 15.956], [4.636, 3.941, 14.29], [1.357, 8.305, 17.227], [3.954, 5.745, 13.394], [5.271, 1.355, 15.288], [2.395, 6.794, 16.217], [8.072, 4.254, 14.716], [10.056, 4.185, 14.753], [8.044, 3.356, 17.278], [4.377, 6.783, 15.314], [2.659, 7.481, 13.169], [9.602, 0.532, 11.913], [0.371, 7.05, 15.052], [5.538, 9.364, 15.108], [7.392, -0.188, 14.54], [1.105, 0.802, 14.927], [5.78, 2.48, 13.472], [7.25, 3.985, 12.716], [2.581, 9.584, 15.02]]}, "notes_on_the_results": {"known_limit": "Where our DFT code holds a lanthanide's 4f shell in the core, it uses pslibrary's PAW files with an added f projector. That projector was set by agreement with VASP, so a repeat in VASP isn't wholly independent. "}, "run_times": ["melt and quench of 2 cells with the learned potential PET-MAD, 64 runs (164 atoms): 1,989 to 6,169 s each on 4 vCPUs (AMD EPYC, Intel Xeon).", "r²SCAN relaxation in our DFT code, 128 runs (164 atoms): 141 to 1,187 s each on 16 vCPUs (AMD EPYC, Intel Xeon).", "HSE06 single point in our DFT code, 4 runs (164 atoms): 423 to 1,317 s each on 16 vCPUs (AMD EPYC, Intel Xeon)."]}